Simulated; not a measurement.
{"formula": "Ba2Cu3O4Cl2", "space_group": "I4/mmm", "property": "sound speeds, the Debye temperature, and rough estimates of the thermal conductivity", "method": {"name": "Christoffel's equation for sound, starting from the crystal as relaxed in MS2", "program": "VASP 6.6.1", "run_in": "MS2", "by_quantity": ["Debye temperature, longitudinal speed of sound, transverse speed of sound: MS2, from the elastic constants"], "in_general": "The elastic constants, from strained cells in the ground state's own method, give the speeds and the Debye temperature. Cahill's model gives the conductivity of a glass, and Slack's formula a rough one for the crystal, with no scattering calculated and the anharmonicity guessed from Poisson's ratio. In our test on 51 measured crystals, with r²SCAN's elastic constants, Slack's was typically off by a factor of 2.6, either way. The ground state's own program gives the stresses. Our own scripts fit the elastic constants to them, and apply the published formulas."}, "values": {"longitudinal_sound_speed_of_a_polycrystal_in_km/s": 4.42, "shear_sound_speed_of_a_polycrystal_in_km/s": 2.38, "Debye_mean_of_the_sound_speeds_in_km/s": 2.46, "highest_sound_speed_in_any_direction_in_km/s": 6.21, "lowest_sound_speed_in_any_direction_in_km/s": 1.83, "acoustic_impedance_of_a_polycrystal_in_MRayl": 20.6, "Debye_temperature_from_the_elastic_constants_in_K": 272, "least_lattice_thermal_conductivity_at_300_K_by_Cahill's_model_in_W/(m_K)": 0.66, "lattice_thermal_conductivity_at_300_K_by_Slack's_formula_in_W/(m_K)": 2.0}, "structure": {"cell": {"a": 5.493, "c": 14.165}, "sites": [["Ba", "4e", 0, 0, 0.3623], ["Cu", "2a", 0, 0, 0], ["Cu", "4c", 0, 0.5, 0], ["O", "8h", 0.2487, 0.2487, 0], ["Cl", "4d", 0, 0.5, 0.25]], "relaxed_in": "MS2", "starting_structure": "a measured one from the Crystallography Open Database"}, "notes_on_the_results": {"notes": ["Sound, from the elastic constants by VASP's MS2: in a polycrystal 4.42 km/s lengthwise and 2.38 in shear, from a bulk modulus of 56.1 GPa, a shear modulus of 26.4 GPa and a density of 4.66 g/cm³. Its acoustic impedance is 20.6 MRayl.", "The three waves' speeds in km/s are 6.21, 2.74 and 1.83 along a; 2.89, 1.83 and 1.83 along c. Over all directions they range from 1.83 to 6.21.", "Debye temperature: 272 K, from a mean speed of 2.46 km/s, which is over the single crystal's directions and weights the slowest waves most.", "Cahill's model gives 0.66 W/(m K) at 300 K for the conductivity that its lattice would have as a glass, which is roughly the least that it could have.", "Slack's formula gives 2 W/(m K) at 300 K, for 11 atoms in the primitive cell and a Grüneisen parameter of 1.75, which is only guessed from Poisson's ratio, 0.30. No scattering of phonons was calculated."]}, "run_times": {"this_calculation": ["The learned potential PET-OMat, finite-difference Hessian to precondition DFT's relaxation, 7 runs (11 atoms): 9 to 12 s each on 4 vCPUs (Intel Xeon), summing to 73 s.", "VASP, MS2 relaxation in a fixed cell for the elastic constants, 7 runs (11 atoms, 11×11×11 k-mesh, spin-polarised): from 25 min (2 steps) to 5.3 h (3 steps) on 32 vCPUs, summing to 14 h.", "Together these used 438 vCPU-hours."]}}